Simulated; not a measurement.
{"formula": "Cu2BeSiTe4", "space_group": "I-42m", "property": "point defect", "of": {"defect": "Si vacancy"}, "method": {"name": "r²SCAN+rVV10 supercell at one k-point, searched from several starting structures in PBEsol, corrected for its size, and set against HSE06's band edges", "program": "VASP 6.6.1, with our DFT code for the band edges and the permittivity, and pydefect 0.10.1 for the correction", "known_error": "This sort of defect wasn't checked systematically, but donors' levels deeper than 0.1 eV were 0.4 eV from measured ones on average, and anion vacancies' 0.6 eV; formation energies were 0.5 eV off for Schottky and Frenkel pairs, nearly all in halides, and a like calculation of neutral oxygen vacancies was 0.8 eV off."}, "notes": ["Charges from +2 to −4 were calculated, in a supercell of 48 atoms whose images lie 10.9 Å apart. There, at one mean-value k-point, away from Γ, VASP relaxed 43 defect structures with PBEsol, and then, with r²SCAN+rVV10, the best at each charge that the defect held. A relaxation stops, often at its first step in the second functional, once it is predicted to gain under 4 meV more in the first or 8 meV in the second, and that gain is counted. One that runs out of steps may have up to 50 meV left. The size correction (after Kumagai and Oba) uses a static permittivity of 11.9 to 12.0 by axis.", "The remaining notes are on the crystal's structure and ground state.", "The ground state's two gaps alone don't show whether spin–orbit coupling has inverted the bands.", "r²SCAN+rVV10 puts Cu's and Ag's filled d levels too high, so such a compound's gap is typically 0.6 to 1.1 eV too narrow, and can close.", "With spin–orbit coupling a gap in r²SCAN+rVV10 is usually too narrow, unless the bands are inverted, so it needn't be nearer the real one than the gap without."], "caution": "Some of these results are doubtful; see the notes after them.", "values": {"host_band_gap_eV": 0.82, "stable_charges": null, "transition_levels": [{"charges": "0/-1", "above_valence_band_eV": null, "below_conduction_band_eV": null}, {"charges": "-1/-2", "above_valence_band_eV": null, "below_conduction_band_eV": null}], "formation_energy_with_fermi_level_at_valence_band_top_eV": {"+2": 2.66, "0": null, "-1": null, "-2": null, "-4": 4.82}, "formation_energy_with_fermi_level_in_mid_gap_eV": null, "growth_for_these_energies": {"favours_the_defect": "most", "chemical_potentials_from_elements_at_0_K_eV": {"Si": -0.02}, "in_equilibrium_with": ["the phases into which the crystal would decompose, in its place", "solid Cu₄Si from our own calculations", "solid Si₂Te₃ from our own calculations", "solid Cu₃SiTe₄ from Alexandria"]}, "unpaired_electrons": {"-1": 1, "-2": 0}}, "structure": {"cell": {"a": 5.786, "c": 11.838}, "sites": [["Cu", "4d", 0, 0.5, 0.25], ["Be", "2a", 0, 0, 0], ["Si", "2b", 0, 0, 0.5], ["Te", "8i", 0.244, 0.244, 0.1245]], "relaxed_in": "r²SCAN+rVV10", "starting_structure": "a calculated one, made by putting other elements into a structure from the Materials Project or the Crystallography Open Database and relaxing it with the learned potential PET-OMat"}, "ground_state": {"method": "r²SCAN+rVV10", "program": "our DFT code", "energy_above_hull_meV_per_atom": 33, "magnetic_order": "none"}, "notes_on_the_results": {"notes": ["Aligned by the mean electrostatic potential, HSE06's valence-band top lies 0.42 eV below r²SCAN+rVV10's, and its conduction-band bottom 0.08 eV above r²SCAN+rVV10's, whose gap is 0.31 eV with the supercell's settings. These values leave out spin–orbit coupling, which narrows the ground state's gap by 0.16 eV. Unless it is said below, a deep level stays put while those edges move, so its depth changes by that edge's shift.", "The level (0/−1) isn't given: a further hole may well be held like the one before it, but this method can't show how deeply. It isn't known whether the defect can turn positive. At a charge of −1 the hole has a wide orbital made of the band's own states, so that hole's energy is counted from the valence-band top, and moves with it from r²SCAN to HSE06. It isn't clear whether one of its orbitals shifts with a band edge from r²SCAN to HSE06, which leaves its formation energy and its level (−1/−2) unsettled.", "At a charge of −2, its 4 nearest Te (at first 2.56 Å away) move about 0.1 Å inwards. At a charge of −1, with one unpaired electron and 50% of the atoms' spin on four Te and two Cu, its 4 nearest Te (at first 2.56 Å away) move about 0.15 Å inwards.", "At a charge of +2 it or the atoms near it can rearrange, but the best such structure that was found misses being stable by 0.37 eV where it comes nearest: one Te atom nearby moves 2.2 Å, into the empty site, and then has 3 Te at 2.88 Å.", "These energies put the crystal 33 meV per atom above its competing phases of other formulas, so it is taken as level with them, which narrows the chemical potentials' range or fixes them.", "At a charge of −1 the defect can capture an electron from the conduction-band bottom, which frees 0.66 eV. Its luminescence isn't settled, since its level (−1/−2) turns on whether one of its orbitals moves with a band edge, which is in doubt, so these numbers are only for information. The atoms then move, by 1.9 amu^½ Å in mass-weighted distance, and give 0.05 eV to phonons, so the emission peaks at 0.61 eV. They relax too little within the cell for the phonons' energy to be told from noise, but by a classical estimate the band is 0.12 eV wide at half its height at 300 K. As it came, that energy is 24 meV, for a Huang–Rhys factor of 2.0, which is only for information. The two states' parabolas cross 2.0 eV up, which is the classical barrier to capture without light. Any error in HSE06's gap passes into these energies.", "At a charge of −2 or above, the vacancy's holes can bond the anions around it in many ways. So further starting structures brought those anions together, or moved one towards the empty site. The most promising new structures, if any, were also relaxed in r²SCAN+rVV10, and count where it finds them clearly lower. A still lower one isn't ruled out. Not every starting structure settled in the search for a distortion that traps a hole at a charge of −2, so a lower state at a charge of −1 may have been missed.", "These further numbers aren't settled. By r²SCAN+rVV10's own states, at +2, +1, 0, −1, −2, −3 and −4, (0/−1) lies 0.87 eV inside the valence band. A carrier in a wide orbital is counted from its band edge there, and moves with it from r²SCAN to HSE06. The energy of so spread a hole depends on the cell. At its one k-point, the perfect crystal's highest filled level lies 0.36 eV below the valence-band top.", "With the Fermi level at the conduction-band bottom, Be on Si's site and a distant vacancy of Be together cost 1.9 eV less, so there this vacancy may turn into such a pair.", "These numbers aren't settled, and are only for information. The charges that came out stable are 0, −1 and −2. With the Fermi level at the valence-band top, the formation energy came out at 2.29 eV or less at a charge of 0, 2.32 eV at −1, 2.48 eV at −2 and 3.46 eV at −3. A bound isn't a run's energy, but that of the next charge with a weakly bound carrier added. Counted from the valence-band top, the runs put the level (−1/−2) at 0.16 eV. In mid-gap the formation energy came out at 1.66 eV.", "With the Fermi level at the valence-band top, the formation energy is 2.71 eV at a charge of +1. By these runs that charge is never stable, and in a larger cell the defect may not keep it.", "The size correction reaches 3.2 eV, so the energy at a charge of −4 is less sure. Only the nearest neighbours are listed, so longer bonds may be left out."]}, "run_times": {"this_property": ["Our DFT code, r²SCAN single point, 2 runs (8 atoms): 6 s (75 k-points) and 17 s (200 k-points) on 4 vCPUs.", "Our DFT code, r²SCAN single point with band energies, 3 runs (8 atoms): from 8 s (5×5×5 k-mesh, bands at 4 k-points) to 18 s (147 k-points, bands at 71 k-points) on 4 vCPUs, summing to 35 s.", "Our DFT code, HSE06 single point with band energies (8 atoms, 75 k-points, bands at 3 k-points): 89 s on 16 vCPUs (AMD EPYC).", "Our DFT code, HSE06 single point (8 atoms, 75 k-points): 22 s on 16 vCPUs (AMD EPYC).", "Our DFT code, r²SCAN DFPT Γ-point phonons, permittivity and Born charges with their ground state (8 atoms, 200 k-points, further k-points of its own for the field's response): 2.7 min on 4 vCPUs (AMD EPYC 9R45).", "pydefect, finite-size charge corrections, 43 runs: 1 to 4 s each on 4 vCPUs, summing to 1.7 min.", "Its runs, timed or not, include those on the perfect crystal, and any on an element, but not those behind its hull of competing phases."]}}